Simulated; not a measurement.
{"formula": "ZnScRhO4", "space_group": "Imma", "property": "band gap under pressure", "method": {"name": "r²SCAN, from cells of slightly less and more volume with the shape and atoms relaxed, at 0 K", "program": "dft", "known_error": "In our tests of r²SCAN on nine mostly stiff crystals without moments, the gap's dE/d ln V was on average 1.0 eV from the measured one and its dE/dP 7 meV per GPa, though a soft crystal's error per GPa can be many times that."}, "notes": ["The remaining notes are on the crystal's structure and ground state.", "The gap of an oxide of Zn, Cd, In or tetravalent Sn in r²SCAN is often half the real one."], "values": {"gap_slope_with_pressure_meV_per_GPa": 8.7, "gap_slope_with_log_volume_eV": -1.55, "least_direct_gap_slope_with_log_volume_eV": -1.55, "hydrostatic_bulk_modulus_GPa": 178}, "structure": {"cell": {"a": 6.128, "b": 6.156, "c": 8.406}, "sites": [["Zn", "4e", 0, 0.25, 0.6168], ["Sc", "4a", 0, 0, 0], ["Rh", "4c", 0.25, 0.25, 0.25], ["O", "8h", 0, 0.0238, 0.2514], ["O", "8i", 0.2301, 0.25, 0.0042]], "relaxed_in": "r²SCAN", "starting_structure": "a calculated one from the Alexandria database"}, "ground_state": {"method": "r²SCAN", "program": "dft", "energy_above_hull_meV_per_atom": 5, "band_gap_eV": 1.16, "magnetic_order": "none"}, "notes_on_the_results": {"notes": ["With 2% less and more volume (steps of 0.02 in ln V), and the shape and atoms relaxed, the pressure changes by +3.71 and −3.42 GPa, which is a bulk modulus of 178 GPa. Each 1% of volume changes a by 0.22%, b by 0.28% and c by 0.50%.", "The r²SCAN gap changes by +31 meV when squeezed and by −31 meV when stretched, so dE/d ln V is −1.55 eV and dE/dP is 8.7 meV per GPa.", "The gap stays direct, so the least direct gap has nearly the same slope."]}, "run_times": {"this_property": ["r²SCAN relaxation in a fixed cell, 8 runs (14 atoms, 6×6×6 k-mesh): from 8 s (2 steps) to 13 s (4 steps) on 16 vCPUs (AMD EPYC), summing to 81 s.", "r²SCAN single point with band energies, 3 runs (14 atoms, 4×4×4 k-mesh, bands at 55 k-points): 13 to 32 s each on 4 vCPUs (AMD EPYC), summing to 75 s.", "Together these used 27 vCPU-minutes."]}}